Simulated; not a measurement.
{"formula": "YSc2N", "space_group": "R-3m", "property": "relaxed structure and formation energy", "method": {"name": "r²SCAN", "program": "dft", "known_error": "On compounds other than oxides and halides in our tests, it missed measured formation enthalpies by 0.06 eV per atom and volumes by 1.6% on average. Its competing phases and elements may have used one too. Put on one zero, their energies agreed within 0.13 meV per atom in nine of ten, but about one magnetic run in fifty ended in another state."}, "notes": ["A learned potential took the relaxation's first steps, and DFT finished it. No distortion of lower symmetry was looked for, except any that an order of spins or orbitals brings, so the crystal may be unstable against one.", "The hull is built from a list of measured and predicted phases of these elements, in the same method. Most of those were relaxed by a learned potential and then loosely by DFT, which in a few left the potential's cell as it was.", "In our tests the cohesive energies of 22 transition metals missed by 0.4 eV per atom on average, and a compound carries its elements' errors in proportion.", "The states at the Fermi level are averaged over about 0.1 eV.", "The formation energy is relative to hcp Y (ferromagnetic in r²SCAN, unlike the real metal; the moments lower that metal by about 40 meV per Y atom), hcp Sc (ferromagnetic in r²SCAN, unlike the real metal; the moments lower that metal by about 40 meV per Sc atom) and N₂ molecules.", "Our list of phases has no other structure of this formula, so none was compared.", "r²SCAN can give a metal moments that are too large, or that the real one lacks, and can choose the wrong order."], "values": {"formation_energy_eV_per_atom": -0.974, "energy_above_hull_meV_per_atom": 127, "cohesive_energy_eV_per_atom": 5.21, "band_gap_eV": 0.0, "states_at_fermi_level_per_eV_per_atom": 0.79, "unenhanced_sommerfeld_coefficient_mJ_per_K2_per_mol_of_atoms": 1.85, "density_g_per_cm3": 4.03, "volume_Å3_per_atom": 19.85, "magnetic_order": "antiferromagnetic", "kind_of_order_is_decided_in_this_method": true, "net_moment_μB_per_formula_unit": 0.0, "dimensions_of_bonding": 3, "is_polar": false, "nearest_neighbours_Å": {"Sc–N": 2.25, "Y–Y": 3.29}, "neighbours": {"Y": "6 Y at 3.29 Å and 6 Sc at 3.58 Å [cuboctahedron]", "Sc": "3 N at 2.25 Å, 9 Sc (3 at 3.07 and 6 at 3.29 Å) and 3 Y at 3.58 Å", "N": "6 Sc at 2.25 Å [NSc₆ octahedron, angles 86 to 94°]"}, "lowest_mixture_of_other_formulas": [{"formula": "Sc6N5", "space_group": "C2/m", "share_of_atoms": 0.55, "formation_energy_eV_per_atom": -2.002, "structure_is_from": "Alexandria"}, {"formula": "Y", "share_of_atoms": 0.25}, {"formula": "Sc", "share_of_atoms": 0.2}], "energy_above_that_mixture_meV_per_atom": 127}, "structure": {"cell": {"a": 3.287, "c": 25.457}, "sites": [["Y", "3a", 0, 0, 0], ["Sc", "6c", 0, 0, 0.2142], ["N", "3b", 0, 0, 0.5]], "relaxed_in": "r²SCAN", "before_relaxation": {"source": "a calculated one from the Alexandria database", "space_group": "R-3m", "cell": {"a": 3.285, "c": 25.433}, "sites": [["Y", "3a", 0, 0, 0], ["Sc", "6c", 0, 0, 0.2144], ["N", "3b", 0, 0, 0.5]]}}, "notes_on_the_results": {"notes": ["Through its 3 N, Sc shares edges with 3 Sc, and corners with 9 Sc (Sc–N–Sc 94 to 180°). That count leaves out Y."]}, "run_times": {"relaxation_and_ground_state": ["The learned potential PET-MAD, first guess at the structure, which DFT may not use (4 atoms): 14 s on 4 vCPUs (AMD EPYC).", "r²SCAN single point, 10 runs: from 4 s (4 atoms, 675 k-points, light settings) to 15 s (4 atoms, 675 k-points, spin-polarised, light settings) on 4 vCPUs (AMD EPYC), summing to 1.7 min.", "r²SCAN single point, 5 runs (8 atoms, spin-polarised): from 8 s to 18 s (both of those: 392 k-points, light settings) on 16 vCPUs, summing to 68 s.", "r²SCAN relaxation, 3 runs (4 atoms, 578 k-points, spin-polarised): from 21 s to 45 s (both of those: 5 steps) on 4 vCPUs (AMD EPYC), summing to 99 s.", "r²SCAN relaxation, 3 runs (spin-polarised): from 6 s (8 atoms, 242 k-points, 4 steps) to 50 s (4 atoms, 3,200 k-points, 5 steps) on 16 vCPUs (AMD EPYC), summing to 94 s.", "r²SCAN single point (16 atoms, 256 k-points, spin-polarised, light settings): 4.6 min on 16 vCPUs (AMD EPYC).", "r²SCAN single point with band energies (8 atoms, 1,600 k-points, bands at 148 k-points, spin-polarised): 19 s on 16 vCPUs (AMD EPYC).", "Together these used 2.3 vCPU-hours."]}}